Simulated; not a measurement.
{"formula": "La2PdPt4As3", "space_group": "P-4m2", "property": "Bader charges", "method": {"name": "r²SCAN, with Bader's analysis of the density", "program": "our DFT code", "known_error": "In our tests on over 100 crystals, our DFT code's and VASP's mean charges of an element differed by 0.01 e in the median, and by about 0.3 e at most, in perchlorates, where our DFT code's match a calculation with all the electrons."}, "notes": ["Sites are numbered by element in the order of the structure's list, and are given only where an element's atoms differ by 0.05 e or more.", "A Bader charge is not an oxidation state: in a salt it's usually smaller, and in an alloy it also counts how the atoms share the space.", "Our own script averages the atoms' charges, and gives any maximum of the density on a bond between two like atoms of a non-metal or metalloid to those atoms.", "Electrons between the atoms, as in an electride, count as an atom's unless the density has a maximum there.", "The values leave out spin–orbit coupling."], "structure": {"cell": {"a": 4.406, "c": 10.155}, "sites": [["La", "2g", 0, 0.5, 0.2478], ["Pd", "1a", 0, 0, 0], ["Pt", "1c", 0.5, 0.5, 0.5], ["Pt", "1d", 0, 0, 0.5], ["Pt", "2g", 0, 0.5, 0.8641], ["As", "1b", 0.5, 0.5, 0], ["As", "2g", 0, 0.5, 0.6271]], "relaxed_in": "r²SCAN", "starting_structure": "a calculated one from the Alexandria database"}, "values": {"mean_charges_e": {"La": 1.7, "Pd": -0.27, "Pt": -0.73, "As": -0.06}, "charges_of_unlike_sites_e": {"Pt1": -0.65, "Pt2": -0.64, "Pt3": -0.82, "As1": -0.16, "As2": -0.01}, "mean_basin_volumes_Å3": {"La": 21.0, "Pd": 17.6, "Pt": 21.4, "As": 17.3}}, "ground_state": {"method": "r²SCAN", "program": "our DFT code", "energy_above_hull_meV_per_atom": 115, "magnetic_order": "none"}, "run_times": {"this_property": ["Our DFT code, r²SCAN single point with Bader charges (10 atoms, 432 k-points): 47 s on 4 vCPUs (Intel Xeon)."]}}